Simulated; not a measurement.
{"formula": "La2CuZn4Si3", "space_group": "P-4m2", "property": "electric field gradients and quadrupole couplings", "method": {"name": "r²SCAN", "program": "dft", "known_error": "In our tests on 74 crystals, 83 quadrupole couplings of various elements lay typically 10% from the measured ones, and within 25% four times in five, though small ones can be far off."}, "notes": ["The gradients are for atoms at rest. Vzz is the tensor's principal value of largest size. A coupling is the size of eQVzz/h, for the isotope's tabulated quadrupole moment Q (Stone, IAEA, INDC(NDS)-0833, 2021). A site's number counts its element's sites in the structure's order."], "caution": "Some of these results are doubtful; see the notes after them.", "values": {"sites": {"La": {"Vzz_1e21_V_per_m2": -6.12, "asymmetry": 0.76, "isotope": "139La", "quadrupole_coupling_size_MHz": 30.5, "highest_NQR_line_MHz": 6.13}, "Cu": {"Vzz_1e21_V_per_m2": -3.83, "asymmetry": 0.0, "Vzz_axis": "along c", "isotope": "63Cu", "quadrupole_coupling_size_MHz": 20.4, "highest_NQR_line_MHz": 10.2}, "Zn1": {"Vzz_1e21_V_per_m2": -2.72, "asymmetry": 0.0, "isotope": "67Zn", "quadrupole_coupling_size_MHz": 8.02, "highest_NQR_line_MHz": 2.41}, "Zn2": {"Vzz_1e21_V_per_m2": -3.23, "asymmetry": 0.0, "isotope": "67Zn", "quadrupole_coupling_size_MHz": 9.53, "highest_NQR_line_MHz": 2.86}, "Zn3": {"Vzz_1e21_V_per_m2": -1.9, "asymmetry": 0.0, "isotope": "67Zn", "quadrupole_coupling_size_MHz": 5.61, "highest_NQR_line_MHz": 1.68}, "Si1": {"Vzz_1e21_V_per_m2": -3.16, "asymmetry": 0.0}, "Si2": {"Vzz_1e21_V_per_m2": 1.31, "asymmetry": 0.23}}}, "structure": {"cell": {"a": 4.208, "c": 10.337}, "sites": [["La", "2g", 0, 0.5, 0.2484], ["Cu", "1a", 0, 0, 0], ["Zn", "1c", 0.5, 0.5, 0.5], ["Zn", "1d", 0, 0, 0.5], ["Zn", "2g", 0, 0.5, 0.8746], ["Si", "1b", 0.5, 0.5, 0], ["Si", "2g", 0, 0.5, 0.6372]], "relaxed_in": "r²SCAN", "starting_structure": "a calculated one from the Alexandria database"}, "ground_state": {"method": "r²SCAN", "program": "dft", "energy_above_hull_meV_per_atom": 57, "magnetic_order": "none"}, "notes_on_the_results": {"notes": ["By Löwdin's projections, Cu's d orbitals hold 9.76 electrons, and dxy + dx²−y² − (dxz + dyz)/2 − dz² is +0.02, with z along the axis of Vzz. These counts move charge from anions to cations, so they compare only between sites with like neighbours, and to about 0.03 electron. A positive imbalance makes Vzz more positive, but uneven p orbitals, which aren't counted, often outweigh it.", "At La, Zn1, Zn2, Zn3, Si1 and Si2, a coarser mesh of k-points may change the gradient by up to a quarter, or by 0.04 × 10²¹ V/m² where it is small."]}, "run_times": {"this_property": ["r²SCAN single point with electric field gradients (10 atoms, 2,250 k-points): 32 s on 16 vCPUs (Intel Xeon).", "r²SCAN single point with electric field gradients (10 atoms, 968 k-points): 44 s on 4 vCPUs (AMD EPYC).", "r²SCAN single point (10 atoms, 486 k-points): 39 s on 4 vCPUs (Intel Xeon).", "Together these used 14 vCPU-minutes."]}}